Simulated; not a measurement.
{"formula": "NaSn2", "space_group": "C2/m", "property": "Mössbauer parameters", "of": {"nucleus": "119Sn"}, "method": {"name": "r²SCAN", "program": "dft", "known_error": "In our tests its isomer shifts missed 27 measured ones by 0.12 mm/s on average, and its splittings were typically a quarter off, and too large for tin(II)."}, "notes": ["The parameters are for atoms at rest. Velocities are for the γ ray of 23.87 keV. The splitting has the sign of eQVzz, for the excited level's tabulated quadrupole moment Q of −132 mb (Stone, IAEA, INDC(NDS)-0833, 2021). A site's number counts its element's sites in the structure's order.", "The isomer shift is against CaSnO₃ or SnO₂, from the density at the nucleus by a straight line that is fitted to the measured shifts of 27 sites. How well it ranks similar crystals hasn't been tested.", "Spin–orbit coupling is left out, which can move the gradients at and beside Sn. In our tests it moved some heavy elements' by next to nothing, and Bi's in Bi₂Se₃ by over half."], "caution": "The crystal's structure or ground state is in some doubt; see the notes after the results.", "structure": {"cell": {"a": 13.569, "b": 6.935, "c": 15.448, "beta": 102.61}, "sites": [["Na", "4g", 0, 0.2503, 0], ["Na", "4i", 0.1233, 0, 0.4366], ["Na", "4i", 0.2283, 0, 0.9113], ["Na", "4i", 0.415, 0, 0.583], ["Sn", "4i", 0.1735, 0, 0.1149], ["Sn", "4i", 0.3841, 0, 0.1157], ["Sn", "8j", 0.0448, 0.2136, 0.7468], ["Sn", "8j", 0.1534, 0.2855, 0.6064], ["Sn", "8j", 0.1695, 0.2843, 0.2528]], "relaxed_in": "r²SCAN", "starting_structure": "a measured one from the Crystallography Open Database"}, "values": {"sites": {"Sn1": {"isomer_shift_mm_per_s": 2.2, "quadrupole_splitting_mm_per_s": 1.26, "Vzz_1e21_V_per_m2": -15.0, "asymmetry": 0.26, "Vzz_axis": "at 40° to its shortest bond (to Sn)"}, "Sn2": {"isomer_shift_mm_per_s": 2.2, "quadrupole_splitting_mm_per_s": 1.25, "Vzz_1e21_V_per_m2": -14.9, "asymmetry": 0.23, "Vzz_axis": "at 41° to its shortest bond (to Sn)"}, "Sn3": {"isomer_shift_mm_per_s": 2.18, "quadrupole_splitting_mm_per_s": -0.32, "Vzz_1e21_V_per_m2": 3.78, "asymmetry": 0.31, "Vzz_axis": "at 82° to its shortest bond (to Sn)"}, "Sn4": {"isomer_shift_mm_per_s": 2.3, "quadrupole_splitting_mm_per_s": 0.9, "Vzz_1e21_V_per_m2": -10.8, "asymmetry": 0.23, "Vzz_axis": "towards a neighbouring Na"}, "Sn5": {"isomer_shift_mm_per_s": 2.19, "quadrupole_splitting_mm_per_s": -0.4, "Vzz_1e21_V_per_m2": 4.86, "asymmetry": 0.12, "Vzz_axis": "at 79° to its shortest bond (to Sn)"}}, "mean_isomer_shift_mm_per_s": 2.22}, "ground_state": {"method": "r²SCAN", "program": "dft", "energy_above_hull_meV_per_atom": 12, "magnetic_order": "none"}, "notes_on_the_results": {"notes": ["By Löwdin's projections, Sn1's valence shell holds 1.53 s and 2.96 p electrons, of which the p orbital along the axis of Vzz holds 1.15 electrons, and the two across it 0.91 each on average; Sn2's valence shell holds 1.53 s and 2.97 p electrons, of which the p orbital along the axis of Vzz holds 1.15 electrons, and the two across it 0.91 each on average; Sn4's valence shell holds 1.57 s and 2.89 p electrons, of which the p orbital along the axis of Vzz holds 1.10 electrons, and the two across it 0.90 each on average. These counts move charge from anions to cations, so they compare only between sites with like neighbours, and to about 0.03 electron. In our tests such counts followed large changes of a gradient, but not always those of about 10%. In a few test crystals an s electron was worth about +3.6 mm/s of shift, and a p electron −0.4.", "The remaining notes are on the crystal's structure and ground state.", "The ground state's band edges weren't searched for again with spin–orbit coupling, so its gap with that may be too wide.", "In r²SCAN, a gap as narrow as this crystal's is often half the real one, or less."]}, "run_times": {"this_property": ["r²SCAN single point with electric field gradients (24 atoms, 60 k-points): 23 s on 16 vCPUs (AMD EPYC).", "r²SCAN single point (24 atoms, 60 k-points): 32 s on 16 vCPUs (AMD EPYC).", "Together these used 15 vCPU-minutes."]}}